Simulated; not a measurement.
{"kind": "a ferroelectric domain wall in a random alloy", "material": "Al₀.₇₉₆La₀.₂₀₄N", "phase": "wurtzite (P6₃mc), whose non-polar parent has flat hexagonal layers. That phase is assumed, and needn't be the stable one, nor switch in practice", "condition": "on its own relaxed lattice", "wall": "180° wall on (10-10), the zigzag inversion boundary IDB*", "method": "Plane-wave PAW DFT at 0 K, with no applied field and no zero-point energy, in the DFT code, whose builds are named with the runs below. The main method is r²SCAN+rVV10, on whose forces the structures were relaxed. The periodic cell has 216 sites and two walls, and is 26 Å long. It holds one random arrangement (number 1), with the guests spread evenly over the planes, and its lattice is the single domain's, relaxed in the host's shape. The wall's energy is the mean of four walls, from two cells in which the domains have changed places, so that the alloy's local preference for either domain cancels. One wall was then put at four places, 2.8 Å apart, which climbing elastic bands join, with the wall held flat, so that all the rows of atoms in one plane reverse together. A wall that moves row by row meets lower barriers. The learned potential PET-MAD proposed starts and steps. It relaxed 6 shaken copies of each single domain, 11 of each place of the wall and several starting paths for each band, and DFT tried the lowest. A copy of a single domain in which a row had reversed wasn't counted, though in a rich alloy one can be lower. The values in r²SCAN, PBEsol, LDA and HSE06 are single points on the main method's structures, stretched as each one's lattice of the pure host is, which tend to agree better than separate relaxations would. In a rich alloy the pure host's stretch leaves the other methods under stress. The DFT code's energies are on a shifted 2×2×1 k-mesh, at a cutoff of 540 eV (510 in HSE06). Its search for lower electronic states was on for each of those points, which were closed shells, without spin.", "numerical_checks": "One arrangement in a small cell is only a sample. Along one series of AlScN the wall's energy strayed from a smooth trend by up to about 20%. Barriers hold only for the cell that is named, since in AlN eight lone defects' effects on one changed by 100% of their mean size, on average, in a cell of twice the area.", "series": ["The 180° wall on (10-10), the zigzag inversion boundary IDB*, in AlN alloyed with La, in arrangement 1, changing the share of its Al that is replaced", "The 180° wall on (10-10), the zigzag inversion boundary IDB*, in AlN with about 21% of its Al replaced, in arrangement 1, changing the guests"], "lab_check": "No measured barrier or binding energy was found, nor any directly measured wall energy, so those are unchecked. The main method met five of six marks on walls' structure and gap, which were set beforehand. At GaN's (10-10) wall one domain's Ga layers lie 7.5 pm along c from the other's N layers, against a measured 8 ± 1 (7% less), and the wall expands by 4.7 pm, against 0 ± 4, which is the miss (1.7% of the planes' spacing; Labat et al., doi:10.1021/acsnano.5b03857). That plane is lower than (11-20), as is seen. The gap there is unchanged within 0.4%, where luminescence suggests a fall of 0.55% (arXiv:1607.04036). That met its mark only barely, so small changes of a gap shouldn't be trusted. In GaN with 31% Sc, the steps between facing columns are 2% larger for the metals, and 15% smaller for N, than those imaged in a film that its authors modelled at that share (arXiv:2312.08645).", "wall_energy_mJ_per_m2": {"r²SCAN+rVV10": 150, "r²SCAN": 140, "PBEsol": 135, "LDA": 147, "HSE06": 134}, "mean_barrier_of_the_three_steps_in_both_directions_mJ_per_m2": {"r²SCAN+rVV10": 478, "r²SCAN": 479, "PBEsol": 442, "LDA": 457, "HSE06": 485}, "agreement": "The methods agree on the sign of the wall's energy, and span 11% of the largest value. The methods agree on the sign of the mean barrier to one step of the wall, and span 9% of the largest value.", "frame": "The wall lies in the xy plane, with the domain A above it and B below, and a step moves it upwards, so that B grows. From the non-polar parent, A's cations are shifted against its anions towards +x, and B's towards −x, and at a 90° wall both towards +z as well. A row is a line of atoms along x.", "steps": [{"band": 1, "cations_in_the_rows_that_reverse": {"Al": 10, "La": 2}, "barrier_upwards_and_downwards_eV": {"r²SCAN+rVV10": [2.857, 3.674], "r²SCAN": [2.863, 3.689], "PBEsol": [2.595, 3.375], "LDA": [2.661, 3.45], "HSE06": [2.873, 3.725]}}, {"band": 2, "cations_in_the_rows_that_reverse": {"Al": 9, "La": 3}, "barrier_upwards_and_downwards_eV": {"r²SCAN+rVV10": [3.714, 3.466], "r²SCAN": [3.72, 3.494], "PBEsol": [3.364, 3.109], "LDA": [3.47, 3.171], "HSE06": [3.688, 3.484]}}, {"band": 3, "cations_in_the_rows_that_reverse": {"Al": 9, "La": 1}, "barrier_upwards_and_downwards_eV": {"r²SCAN+rVV10": [2.343, 2.369], "r²SCAN": [2.33, 2.393], "PBEsol": [2.319, 2.339], "LDA": [2.335, 2.343], "HSE06": [2.422, 2.471]}}], "in_r²SCAN+rVV10": {"lattice_Å": {"a": 3.28, "c": 5.228}, "shift_between_the_domains_as_a_share_of_the_pure_host's": 1.038, "wall's_area_in_the_cell_Å2": 102.9, "pure_host's_wall_energy_mJ_per_m2": 257, "bonds_and_charges": {"about": "An ion's neighbours are the counter-ions within 1.27 times the mean of its three shortest bonds.", "in_a_single_domain": {"Al": {"ions_by_number_of_neighbours": {"4": 84, "5": 2}, "shortest_mean_longest_bond_Å": [1.801, 1.932, 2.266], "least_and_most_Bader_charge": [2.46, 2.5]}, "N": {"least_and_most_Bader_charge": [-2.5, -1.9]}, "La": {"ions_by_number_of_neighbours": {"4": 10, "5": 12}, "shortest_mean_longest_bond_Å": [2.214, 2.404, 2.953], "least_and_most_Bader_charge": [1.72, 1.88]}}, "within_2.9_Å_of_the_walls": {"Al": {"ions_by_number_of_neighbours": {"4": 38}, "shortest_mean_longest_bond_Å": [1.804, 1.916, 2.071], "least_and_most_Bader_charge": [2.46, 2.5]}, "N": {"least_and_most_Bader_charge": [-2.5, -2.11]}, "La": {"ions_by_number_of_neighbours": {"4": 4, "5": 6}, "shortest_mean_longest_bond_Å": [2.26, 2.4, 2.825], "least_and_most_Bader_charge": [1.78, 1.88]}}}}, "gap_on_the_k-mesh,_which_misses_Γ,_in_a_single_domain_and_with_the_walls_eV": {"r²SCAN+rVV10": [2.56, 2.62], "HSE06": [3.34, 3.39]}, "structure_in_r²SCAN+rVV10": {"about": "The atoms within 2.9 Å of the plane where the domains were joined, in Å.", "cell": [[10.456, 0.0, 0.0], [0.0, 9.84, 0.0], [0.053, 1.487, 25.518]], "atoms": ["Al -0.460 6.409 -1.882", "N 2.942 6.520 -1.604", "Al -0.254 -0.038 -2.010", "N 2.381 -0.150 -1.777", "Al -0.301 3.514 -1.941", "N 2.977 3.400 -1.874", "Al 4.872 6.437 -1.725", "N 8.131 6.199 -1.931", "La 4.749 0.018 -1.679", "N 8.250 0.264 -1.997", "Al 4.888 3.346 -1.856", "N 8.211 3.341 -1.945", "Al 2.054 8.044 -0.922", "N 0.035 8.101 -0.901", "Al 2.139 1.750 -1.282", "N 0.281 1.752 -1.586", "Al 2.340 4.894 -0.840", "N 0.352 4.949 -0.856", "La 7.845 8.206 -0.760", "N 5.488 7.897 -0.715", "Al 7.605 1.783 -1.069", "N 5.744 1.959 -0.866", "Al 7.350 4.751 -1.034", "N 5.416 4.862 -0.950", "Al 0.359 8.033 1.124", "N 2.221 7.960 0.903", "La 0.019 1.605 0.806", "N 2.369 1.929 0.532", "Al 0.508 4.925 1.093", "N 2.432 4.867 1.087", "Al 5.572 8.121 1.154", "N 7.393 8.283 1.557", "Al 5.777 1.696 0.985", "N 7.805 1.562 0.966", "Al 5.466 4.771 0.944", "N 7.338 4.493 0.811", "La 2.860 9.957 1.898", "N -0.379 9.475 2.163", "Al 2.991 3.198 1.744", "N -0.464 3.556 1.990", "Al 2.962 6.523 1.875", "N 0.040 6.467 2.009", "Al 8.111 9.864 2.110", "N 5.171 9.908 1.810", "Al 8.129 3.218 1.885", "N 4.936 3.157 1.875", "La 8.183 6.219 2.032", "N 4.933 6.466 1.884"]}, "run_times": ["r²SCAN+rVV10 relaxation of the unit cell, with starts or steps proposed by the learned potential PET-MAD, and its Berry phases (4 atoms): 26 s on 8 vCPUs (AMD EPYC).", "r²SCAN+rVV10 relaxations and elastic bands of a clean wall in the DFT code, with starts or steps proposed by the learned potential PET-MAD (36 atoms): 259 s on 8 vCPUs (AMD EPYC).", "r²SCAN+rVV10 single points, with a search for lower electronic states (36 atoms): 39 s on 8 vCPUs (AMD EPYC).", "r²SCAN+rVV10 relaxations of the alloy's two single domains, in the DFT code, with starts or steps proposed by the learned potential PET-MAD (216 atoms): 639 s on 16 vCPUs (Intel Xeon).", "r²SCAN+rVV10 relaxations of the alloy with the wall at one place, in the DFT code, with starts or steps proposed by the learned potential PET-MAD, 5 runs (216 atoms): 237 to 403 s each on 16 vCPUs (AMD EPYC).", "r²SCAN+rVV10 elastic bands of one step of the wall, in the DFT code, with starts or steps proposed by the learned potential PET-MAD, 3 runs (216 atoms): 3,173 to 4,062 s each on 16 vCPUs (AMD EPYC).", "r²SCAN+rVV10 single points, with a search for lower electronic states (216 atoms): 766 s on 16 vCPUs (AMD EPYC).", "r²SCAN relaxation of the unit cell, with starts or steps proposed by the learned potential PET-MAD, and its Berry phases (4 atoms): 22 s on 8 vCPUs (AMD EPYC).", "r²SCAN single points, with a search for lower electronic states (216 atoms): 584 s on 16 vCPUs (AMD EPYC).", "PBEsol relaxation of the unit cell, with starts or steps proposed by the learned potential PET-MAD, and its Berry phases (4 atoms): 20 s on 8 vCPUs (AMD EPYC).", "PBEsol single points, with a search for lower electronic states (216 atoms): 431 s on 16 vCPUs (AMD EPYC).", "LDA relaxation of the unit cell, with starts or steps proposed by the learned potential PET-MAD, and its Berry phases (4 atoms): 17 s on 8 vCPUs (AMD EPYC).", "LDA single points, with a search for lower electronic states (216 atoms): 456 s on 16 vCPUs (AMD EPYC).", "HSE06 relaxation of the unit cell, with starts or steps proposed by the learned potential PET-MAD (4 atoms): 19 s on 8 vCPUs (AMD EPYC).", "HSE06 single points, with a search for lower electronic states (216 atoms): 162 s on one H200."]}